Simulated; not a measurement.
{"formula": "C4H6DyFO6", "space_group": "C2/m", "property": "electric field gradients and quadrupole couplings", "method": {"name": "r²SCAN+rVV10", "program": "our DFT code", "known_error": "In our tests on 74 crystals, 83 quadrupole couplings of various elements lay typically 10% from the measured ones, and within 25% four times in five, though small ones can be far off."}, "notes": ["The gradients are for atoms at rest. Vzz is the tensor's principal value of largest size. A coupling is the size of eQVzz/h, for the isotope's tabulated quadrupole moment Q (Stone, IAEA, INDC(NDS)-0833, 2021). A site's number counts its element's sites in the structure's order.", "Our tests had no ²H. Where water or a CH₃, NH₃ or NH₄ group turns, a measured coupling is an average, and can be far smaller.", "Any hyperfine field from the 4f moments of Dy is left out.", "The remaining notes are on the crystal's structure and ground state.", "Dy is calculated as trivalent, with its 4f electrons held in the core, so their moment and levels are left out. Its PAW file is pslibrary's, regenerated with an added f projector that was set by agreement with VASP.", "The gap in r²SCAN+rVV10 is usually too narrow, but the 4f levels that are left out, above all Pr's and Tb's, can really lie inside a wide gap, and make the real one narrower still."], "caution": "Some of these results are doubtful; see the notes after them.", "values": {"sites": {"Dy": {"Vzz_1e21_V_per_m2": null}, "H1": {"Vzz_1e21_V_per_m2": 2.6, "asymmetry": 0.09, "isotope": "2H", "quadrupole_coupling_size_MHz": 0.18, "highest_NQR_line_MHz": 0.139}, "H2": {"Vzz_1e21_V_per_m2": 2.68, "asymmetry": 0.06, "isotope": "2H", "quadrupole_coupling_size_MHz": 0.185, "highest_NQR_line_MHz": 0.142}, "H3": {"Vzz_1e21_V_per_m2": 3.6, "asymmetry": 0.08, "isotope": "2H", "quadrupole_coupling_size_MHz": 0.249, "highest_NQR_line_MHz": 0.192}, "C1": {"Vzz_1e21_V_per_m2": 4.48, "asymmetry": 0.21}, "C2": {"Vzz_1e21_V_per_m2": 4.02, "asymmetry": 0.33}, "O1": {"Vzz_1e21_V_per_m2": -13.0, "asymmetry": 0.79, "Vzz_axis": "at 86° to the line to its nearest atom, an H", "isotope": "17O", "quadrupole_coupling_size_MHz": 8.02, "highest_NQR_line_MHz": 2.2}, "O2": {"Vzz_1e21_V_per_m2": -19.0, "asymmetry": 0.89, "Vzz_axis": "at 88° to its shortest bond (to C)", "isotope": "17O", "quadrupole_coupling_size_MHz": 11.8, "highest_NQR_line_MHz": 3.17}, "O3": {"Vzz_1e21_V_per_m2": -11.8, "asymmetry": 0.79, "Vzz_axis": "at 89° to its shortest bond (to C)", "isotope": "17O", "quadrupole_coupling_size_MHz": 7.28, "highest_NQR_line_MHz": 1.99}, "O4": {"Vzz_1e21_V_per_m2": -12.4, "asymmetry": 0.55, "Vzz_axis": "at 88° to its shortest bond (to C)", "isotope": "17O", "quadrupole_coupling_size_MHz": 7.67, "highest_NQR_line_MHz": 2.19}, "F": {"Vzz_1e21_V_per_m2": 2.53, "asymmetry": 0.22}}}, "structure": {"cell": {"a": 9.018, "b": 9.714, "c": 8.809, "beta": 119.22}, "sites": [["Dy", "4i", 0.1003, 0, 0.2358], ["H", "8j", 0.0504, 0.3906, 0.242], ["H", "8j", 0.1223, 0.3359, 0.9596], ["H", "8j", 0.1698, 0.078, 0.5835], ["C", "8j", 0.0872, 0.3752, 0.8301], ["C", "8j", 0.1324, 0.2707, 0.7319], ["O", "4i", 0.2067, 0, 0.5399], ["O", "4i", 0.3257, 0, 0.1594], ["O", "8j", 0.079, 0.1492, 0.7211], ["O", "8j", 0.2206, 0.3088, 0.6652], ["F", "4g", 0, 0.1312, 0]], "relaxed_in": "r²SCAN+rVV10", "starting_structure": "a measured one from the Crystallography Open Database"}, "ground_state": {"method": "r²SCAN+rVV10", "program": "our DFT code", "energy_above_hull_meV_per_atom": 127, "magnetic_order_without_4f_moments": "none"}, "notes_on_the_results": {"notes": ["In 10²¹ V/m², Vzz comes out as +12.4 (asymmetry 0.03) at Dy. That isn't given as a value, since the 4f electrons are frozen as a round shell, which leaves out their own gradient.", "By Löwdin's projections, O1's p orbital along the axis of Vzz holds 1.90 electrons, and the two across it 1.56 each on average; O2's p orbital along the axis of Vzz holds 1.89 electrons, and the two across it 1.43 each on average; O4's p orbital along the axis of Vzz holds 1.80 electrons, and the two across it 1.51 each on average. These counts move charge from anions to cations, so they compare only between sites with like neighbours, and to about 0.03 electron. In our tests such counts followed large changes of a gradient, but not always those of about 10%.", "Where the asymmetry is near 1, Vzz's sign and axis say little.", "The remaining notes are on the crystal's structure and ground state.", "Its volume ends 6% smaller than in the measured structure from which it began. The calculation leaves out thermal and zero-point expansion."]}, "run_times": {"this_property": ["Our DFT code, r²SCAN+rVV10 single point with electric field gradients (36 atoms, 128 k-points): 14 s on 16 vCPUs (AMD EPYC).", "Our DFT code, r²SCAN+rVV10 single point (36 atoms, 128 k-points): 23 s on 16 vCPUs (AMD EPYC).", "Together these used 9.9 vCPU-minutes."]}}